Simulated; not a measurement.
{"formula": "C16H14N2O10", "space_group": "P-1", "property": "band gap", "method": {"name": "HSE06, without phonons or spin–orbit coupling, but for the values that name the coupling", "program": "dft", "known_error": ""}, "notes": ["Coordinates of k are in the reciprocal axes of the conventional cell."], "values": {"band_gap_eV": 3.31, "gap_type": "indirect, but nearly direct", "valence_top_at": "Γ", "conduction_bottom_at": "zone-boundary point k = (0, 0.5, −0.5)", "least_direct_gap_eV": 3.33, "least_direct_gap_at": "zone-boundary point k = (0, 0.5, −0.5)", "band_gap_with_spin_orbit_eV": 3.31}, "structure": {"cell": {"a": 6.423, "b": 7.865, "c": 8.392, "alpha": 91.57, "beta": 104.65, "gamma": 105.62}, "sites": [["C", "2i", 0.0296, 0.2143, 0.3523], ["C", "2i", 0.072, 0.7434, 0.3483], ["C", "2i", 0.1295, 0.362, 0.629], ["C", "2i", 0.1403, 0.7312, 0.1913], ["C", "2i", 0.1789, 0.34, 0.4787], ["C", "2i", 0.1722, 0.888, 0.6272], ["C", "2i", 0.224, 0.8653, 0.4772], ["C", "2i", 0.279, 0.498, 0.765], ["H", "2i", 0.0703, 0.1983, 0.2361], ["H", "2i", 0.1959, 0.1735, -0.0242], ["H", "2i", 0.2905, 0.9855, 0.725], ["H", "2i", 0.3333, 0.4216, 0.4592], ["H", "2i", 0.2846, 0.6049, 0.0794], ["H", "2i", 0.2988, 0.0327, 0.0557], ["H", "2i", 0.5298, 0.7071, 0.829], ["O", "2i", 0.0938, 0.8224, 0.0787], ["O", "2i", 0.2628, 0.6229, 0.192], ["O", "2i", 0.2425, 0.4968, 0.9021], ["O", "2i", 0.3415, 0.1528, 0.0241], ["O", "2i", 0.4426, 0.6148, 0.7284], ["N", "2i", 0.4228, 0.9571, 0.4393]], "relaxed_in": "r²SCAN+rVV10", "starting_structure": "a measured one from the Crystallography Open Database"}, "ground_state": {"method": "r²SCAN+rVV10", "program": "dft", "energy_above_hull_meV_per_atom": 209, "band_gap_eV": 2.22, "magnetic_order": "none"}, "notes_on_the_results": {"notes": ["Spin–orbit coupling doesn't change the gap in r²SCAN on this structure, and so is taken not to change HSE06's.", "The remaining notes are on the crystal's structure and ground state.", "Its volume ends 9% smaller than in the measured structure from which it began. The calculation leaves out thermal and zero-point expansion."]}, "run_times": {"this_property": ["HSE06 single point with band energies (42 atoms, 24 k-points, bands at 5 k-points): 51 s on 16 vCPUs (Intel Xeon).", "r²SCAN single point, 2 runs (42 atoms): 8 s (24 k-points) and 21 s (112 k-points) on 16 vCPUs (Intel Xeon).", "r²SCAN single point with band energies, 3 runs (42 atoms, 24 k-points): from 12 s (bands at 45 k-points) to 27 s (bands at 77 k-points) on 16 vCPUs (Intel Xeon), summing to 51 s.", "r²SCAN+SOC single point with band energies (42 atoms, 24 k-points, with a search for the band edges over many further k-points): 44 s on 16 vCPUs (Intel Xeon).", "Together these used 47 vCPU-minutes.", "Of these, the runs added for a study of the band edges with spin–orbit coupling (methods run: r²SCAN, r²SCAN+SOC) used 33 vCPU-minutes.", "A calculation may also rest on runs that weren't added for it."]}}